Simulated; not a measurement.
{"formula": "KMgSb", "space_group": "P4/nmm", "property": "infrared spectrum", "method": {"name": "r²SCAN+rVV10, from the harmonic vibrations at Γ and the Born charges, with the response to a field in r²SCAN", "program": "dft", "known_error": "In our tests of r²SCAN on 200 measured infrared and Raman lines of 41 crystals, half of the frequencies were within 1.6% and nine in ten within 7%, soft ones worst, but no intensity was compared with a measurement."}, "notes": ["By symmetry, the optical modes are 2A1g + B1g + 3Eg, seen in Raman spectra alone; and 2A2u + 2Eu, seen in infrared spectra alone.", "Only a few kinds of bond are examined in naming a mode's motion, so it may also stretch others.", "The lines are at their harmonic, transverse frequencies. Stability away from Γ wasn't calculated. Intensities are areas, averaged over directions and for a mole of the formula as it's written. A relative one has the largest as 100, and is null where symmetry forbids the line. Brackets give the direction of the field that is absorbed. Only the main shares of the kinetic energy are given.", "The values leave out spin–orbit coupling.", "The remaining notes are on the crystal's structure and ground state.", "The gap in r²SCAN+rVV10 is typically 20 to 30% too narrow, by our tests.", "With spin–orbit coupling a gap in r²SCAN+rVV10 is usually too narrow, so it needn't be nearer the real one than the gap without."], "structure": {"origin_choice": 2, "cell": {"a": 4.798, "c": 8.18}, "sites": [["K", "2c", 0.25, 0.25, 0.353], ["Mg", "2a", 0.75, 0.25, 0], ["Sb", "2c", 0.25, 0.25, 0.7987]], "relaxed_in": "r²SCAN+rVV10", "starting_structure": "a measured one from the Crystallography Open Database"}, "values": {"infrared_active_lines": 4, "strongest_line_cm-1": 197, "its_intensity_km_per_mol": 422, "total_intensity_km_per_mol": 581, "highest_polar_longitudinal_frequency_cm-1": 274, "lines": [{"frequency_cm-1": 80, "symmetry": "Eg", "relative_intensity": null, "raman_active": true, "kinetic_energy": "Sb 72%, K 26%"}, {"frequency_cm-1": 103, "symmetry": "Eu (⊥ c)", "relative_intensity": 17, "raman_active": false, "kinetic_energy": "K 79%, Sb 18%"}, {"frequency_cm-1": 111, "symmetry": "A2u (∥ c)", "relative_intensity": 17, "raman_active": false, "kinetic_energy": "K 76%, Sb 24%"}, {"frequency_cm-1": 113, "symmetry": "Eg", "relative_intensity": null, "raman_active": true, "kinetic_energy": "K 73%, Sb 24%"}, {"frequency_cm-1": 115, "symmetry": "A1g", "relative_intensity": null, "raman_active": true, "kinetic_energy": "Sb 98%"}, {"frequency_cm-1": 121, "symmetry": "A1g", "relative_intensity": null, "raman_active": true, "kinetic_energy": "K 98%"}, {"frequency_cm-1": 197, "symmetry": "Eu (⊥ c)", "relative_intensity": 100, "raman_active": false, "kinetic_energy": "Mg 84%, Sb 16%", "motion": "stretches Mg–Sb"}, {"frequency_cm-1": 201, "symmetry": "B1g", "relative_intensity": null, "raman_active": true, "kinetic_energy": "Mg 100%", "motion": "stretches Mg–Sb"}, {"frequency_cm-1": 238, "symmetry": "Eg", "relative_intensity": null, "raman_active": true, "kinetic_energy": "Mg 95%", "motion": "stretches Mg–Sb"}, {"frequency_cm-1": 271, "symmetry": "A2u (∥ c)", "relative_intensity": 4, "raman_active": false, "kinetic_energy": "Mg 87%", "motion": "stretches Mg–Sb"}]}, "ground_state": {"method": "r²SCAN+rVV10", "program": "dft", "energy_above_hull_meV_per_atom": 0, "magnetic_order": "none"}, "notes_on_the_results": {"notes": ["The Born charges, as means over directions and each element's atoms, are 1.13 for K, 1.48 for Mg and −2.61 for Sb. A line's dipole needn't follow from the mean Born charges, since their principal values run from 0.55 to 1.94 for Mg and from −2.96 to −1.91 for Sb."]}, "run_times": {"this_property": ["r²SCAN+rVV10 finite-difference Γ-point phonons with their ground state (6 atoms, 72 k-points): 67 s on 4 vCPUs (Intel Xeon Platinum 8259CL).", "r²SCAN DFPT permittivity and Born charges with their ground state (6 atoms, 72 k-points, 432-point k-mesh for the density and further k-points of its own for the field's response): 53 s on 4 vCPUs (Intel Xeon 6975P-C).", "Together these used 8.0 vCPU-minutes."]}}